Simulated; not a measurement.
{"formula": "LaPt2Ga3", "space_group": "Cmcm", "property": "electric field gradients and quadrupole couplings", "method": {"name": "r²SCAN", "program": "dft", "known_error": "These runs use's own PAW data, which differ from the ground state's."}, "notes": ["The gradients are for atoms at rest. Vzz is the tensor's principal value of largest size. A coupling is the size of eQVzz/h, for the isotope's tabulated quadrupole moment Q (Stone, IAEA, INDC(NDS)-0833, 2021). A site's number counts its element's sites in the structure's order.", "Spin–orbit coupling is left out, which can move the gradients at and beside Pt. In our tests it moved some heavy elements' by next to nothing, and Bi's in Bi₂Se₃ by over half.", "We haven't compared a gradient at Pt with measurement, so the known error doesn't cover it."], "caution": "Some of these results are doubtful; see the notes after them.", "structure": {"cell": {"a": 9.968, "b": 8.18, "c": 5.523}, "sites": [["La", "4c", 0, 0.1642, 0.25], ["Pt", "8e", 0.2845, 0, 0], ["Ga", "4c", 0, 0.5569, 0.25], ["Ga", "8g", 0.1726, 0.7826, 0.25]], "relaxed_in": "r²SCAN", "starting_structure": "a guess, made by putting other elements into a known structure and scaling its cell"}, "values": {"sites": {"La": {"Vzz_1e21_V_per_m2": -9.24, "asymmetry": 0.09, "isotope": "139La", "quadrupole_coupling_size_MHz": 46.0, "highest_NQR_line_MHz": 9.86}, "Pt": {"Vzz_1e21_V_per_m2": -6.54, "asymmetry": 0.15, "Vzz_axis": "at 33° to its shortest bond (to Ga)"}, "Ga1": {"Vzz_1e21_V_per_m2": -5.68, "asymmetry": 0.17, "isotope": "69Ga", "quadrupole_coupling_size_MHz": 23.5, "highest_NQR_line_MHz": 11.8}, "Ga2": {"Vzz_1e21_V_per_m2": -7.24, "asymmetry": 0.66, "isotope": "69Ga", "quadrupole_coupling_size_MHz": 30.0, "highest_NQR_line_MHz": 16.0}}}, "ground_state": {"method": "r²SCAN", "program": "dft", "energy_above_hull_meV_per_atom": 115, "magnetic_order": "none"}, "notes_on_the_results": {"notes": ["Among the atoms of Pt, Vzz lies along 2 different directions.", "By Löwdin's projections in the DFT code, Pt's d orbitals hold 8.96 electrons, and dxy + dx²−y² − (dxz + dyz)/2 − dz² is +0.04, with z along the axis of Vzz. These counts move charge from anions to cations, so they compare only between sites with like neighbours, and to about 0.03 electron. A positive imbalance makes Vzz more positive, but uneven p orbitals, which aren't counted, often outweigh it.", "The gradient at Pt is what is left of large parts that cancel.", "At La, Ga1 and Ga2, a coarser mesh of k-points may change the gradient by up to a quarter, or by 0.04 × 10²¹ V/m² where it is small.", "The remaining notes are on the crystal's structure and ground state.", "Another structure of this formula, one from Alexandria in space group C2/m, lies 77 meV per atom below the crystal."]}, "run_times": {"this_property": ["r²SCAN single point with electric field gradients (12 atoms, 900 k-points): 79 s on 4 vCPUs (Intel Xeon).", "r²SCAN single point with electric field gradients on a coarser k-mesh as a check (12 atoms, 420 k-points): 48 s on 4 vCPUs (Intel Xeon).", "r²SCAN single point (12 atoms, 420 k-points): 19 s on 16 vCPUs (Intel Xeon).", "Together these used 14 vCPU-minutes."]}}